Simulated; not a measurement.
{"formula": "Ba2Pd3AgIn4", "space_group": "P-4m2", "property": "Bader charges", "method": {"name": "r²SCAN, with Bader's analysis of the density", "program": "our DFT code", "known_error": "In our tests on over 100 crystals, our DFT code's and VASP's mean charges of an element differed by 0.01 e in the median, and by about 0.3 e at most, in perchlorates, where our DFT code's match a calculation with all the electrons."}, "notes": ["Sites are numbered by element in the order of the structure's list, and are given only where an element's atoms differ by 0.05 e or more.", "A Bader charge is not an oxidation state: in a salt it's usually smaller, and in an alloy it also counts how the atoms share the space.", "Our own script averages the atoms' charges, and gives any maximum of the density on a bond between two like atoms of a non-metal or metalloid to those atoms.", "Electrons between the atoms, as in an electride, count as an atom's unless the density has a maximum there."], "values": {"mean_charges_e": {"Ba": 1.28, "Pd": -0.94, "Ag": -0.54, "In": 0.19}, "charges_of_unlike_sites_e": {"Pd1": -0.83, "Pd2": -0.99, "In1": 0.22, "In2": 0.23, "In3": 0.17}, "mean_basin_volumes_Å3": {"Ba": 27.2, "Pd": 26.3, "Ag": 24.0, "In": 23.8}}, "structure": {"cell": {"a": 4.899, "c": 10.514}, "sites": [["Ba", "2g", 0, 0.5, 0.2414], ["Pd", "1a", 0, 0, 0], ["Pd", "2g", 0, 0.5, 0.6203], ["Ag", "1b", 0.5, 0.5, 0], ["In", "1c", 0.5, 0.5, 0.5], ["In", "1d", 0, 0, 0.5], ["In", "2g", 0, 0.5, 0.8777]], "relaxed_in": "r²SCAN", "starting_structure": "a calculated one from the Alexandria database"}, "ground_state": {"method": "r²SCAN", "program": "our DFT code", "energy_above_hull_meV_per_atom": 28, "magnetic_order": "none"}, "run_times": {"this_property": ["Our DFT code, r²SCAN single point with Bader charges (10 atoms, 384 k-points): 42 s on 4 vCPUs (AMD EPYC)."]}}